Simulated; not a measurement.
{"step": "AlF2* → AlF* + F*", "face": "CoAl(110)", "about": "Part of a network of reactions for the thermal atomic layer deposition of CoAl on itself. The slab was cut from the crystal at rev-vdW-DF2's lattice (a = 2.839 Å), and is 6.2 Å thick, with its lowest 50% of atoms held and Al and Co outermost. It's the face that NiAl and RhAl have lowest in rev-vdW-DF2, and its surface energy is 5% above that of CoAl's own lowest, (210), at the middle of the film's range of chemical potentials. In rev-vdW-DF2's tests of this slab with Cl, CO and an adatom, a finer k-mesh than the energies' moved an energy of adsorption by up to 0.02 eV (0.8%), a wider cell (where the site was the same) by 0.006 eV (0.3%), and more held layers by 0.04 eV (1.9%), where the percentages are of those energies' mean size. The clean slab has no moment in rev-vdW-DF2, but r²SCAN+rVV10 has a magnetic state that is 41 meV an atom lower, which isn't used.", "method": "Plane-wave PAW DFT in our DFT code. rev-vdW-DF2 made the structures and vibrations, from starts that learned potentials proposed, and r²SCAN+rVV10, optB88-vdW and RPBE are single points on those structures. optB88-vdW is close kin to rev-vdW-DF2, so their agreement shows little, and RPBE has no dispersion, so it binds large fragments too weakly. A star marks what is adsorbed. Each fragment is alone in its cell on a clean face, where a film that grows is crowded and rough. Energies are electronic, with no zero-point energy unless they say so. The slab is Al32Co32, with its lowest 32 atoms held, in a cell of 0.91 nm² by 22.5 Å, with a dipole correction. Its k-mesh is 2×2 shifted for structures and 3×3 shifted for energies, which are extrapolated from a Gaussian smearing of 0.2 eV. Each energy had a search for lower electronic states. rev-vdW-DF2's also tested for a magnet, and the other methods have spin only where it found one. Wavenumbers are with the slab held still, so by the reduced mass the stretch of a bond to one of its atoms is too low, by up to about half where that atom is much the lighter. Reactants and products are each at their lowest found, and apart, from runs that aren't among those timed here. Atoms count as bonded within 1.22 times the sum of their covalent radii plus 0.1 Å, and hollows of different stacking aren't told apart.", "search": "The learned potential PET-MAD began 18 scans and 40 guesses with the bonds half made, and refined the lowest, which it also tried at 24 other places. Another learned potential climbed from 32 copies of the lowest tops. DFT tried 2 of the lowest paths, and a lower one may exist. Moves between sites and conformers are taken to be faster than the step. One calculator jumped between all these structures, which is the likely cause of any warning on its trajectory's energy.", "known_errors": ["Against 15 barriers of small molecules on Ru, Rh, Ir and NiAl, derived from measurements (three are those of functionals that match molecular beams, one of them RPBE), the mean absolute error was 0.41 eV (46% of the mean size) in rev-vdW-DF2, 0.50 (55%) in r²SCAN+rVV10, 0.35 (39%) in optB88-vdW and 0.16 (18%) in RPBE. On average rev-vdW-DF2 put the 7 from the gas 0.56 eV (77%) too low, the 5 splittings on the surface 0.29 eV (31%) too low and the 3 recombinations 0.28 eV (22%) too high. In rev-vdW-DF2, 29 differences between them of over 0.2 eV (0.87 on average) were 58% off, and 86% had the right sign. So rev-vdW-DF2 missed our pass mark (0.2 eV and 25%, with differences under 50% off and 85% right in sign). RPBE met it. Trends between faces are barely tested. No measured case had a halogen, a precursor or a large ligand, or was on Mo or a silicide.", "In all 26 whole reactions that were checked against tabulated enthalpies (of metal halides, carbonyls and RuO₄), all four methods put the way from the gaseous precursor to the film too far uphill, by a mean 1.6 to 1.9 eV a molecule (47% to 57% of the mean size). Their spread doesn't show this error, and how it's shared among the steps is unknown.", "A random 162 steps were searched again on PET-MAD alone, about three times as hard and from another seed. In rev-vdW-DF2 its top was over 0.1 eV lower (about 14% of a typical barrier) in 24, and that much higher in 11. Only 10 of the lower ones were converged saddles that lead to the products, and those were at most 0.5 eV lower.", "As a test of the program alone, VASP made r²SCAN+rVV10 single points on the same structures for 1099 steps of smaller fragments without spin. Its barriers differed from our DFT code's by a mean 0.004 eV (0.6% of their mean size), and by at most 0.03."], "outcome": "The top is a saddle that was converged on DFT's forces, with a negative curvature along its mode. DFT relaxations from its two sides gave the structures before and after it. Those could stop at 0.05 eV/Å, so either may be a shelf and no true minimum.", "top_above_the_reactants_eV": {"rev-vdW-DF2": 0.66, "r²SCAN+rVV10": 0.59, "optB88-vdW": 0.67, "RPBE": 0.69, "range": "0.10 eV, 15% of their mean size (0.08 eV without RPBE)"}, "reaction_energy_eV": {"rev-vdW-DF2": 0.54, "r²SCAN+rVV10": 0.42, "optB88-vdW": 0.56, "RPBE": 0.6, "range": "0.18 eV, 34% of their mean size (0.14 eV without RPBE)", "signs": "agree"}, "rates": {"about": "By transition-state theory, at kT/h over the highest in free energy of the top and the two sides, with no tunnelling, diffusion or count of equivalent paths. Where two fragments meet, a constant is per site, and is to be multiplied by both coverages. The adsorbate's atoms vibrate harmonically on a rigid slab, with imaginary modes and those under 50 cm⁻¹ raised to that, which understates the entropy of what is loosely bound.", "°C": [200, 300, 400], "forward": {"rev-vdW-DF2_zero_point_change_to_the_top_eV": -0.02, "rev-vdW-DF2_prefactor_over_the_top_at_300_°C_per_s": "5.3e+12", "log10_rate_constant_per_s": {"rev-vdW-DF2": [5.9, 7.1, 8.0], "r²SCAN+rVV10": [6.6, 7.7, 8.5], "optB88-vdW": [5.7, 7.0, 7.9], "RPBE": [5.6, 6.8, 7.7], "range": [1.0, 0.9, 0.8], "range_without_RPBE": [0.9, 0.7, 0.6]}}, "backward": {"rev-vdW-DF2_zero_point_change_to_the_top_eV": -0.01, "rev-vdW-DF2_prefactor_over_the_top_at_300_°C_per_s": "4.2e+12", "log10_rate_constant_per_s": {"rev-vdW-DF2": [11.5, 11.7, 11.8], "r²SCAN+rVV10": [10.8, 11.2, 11.4], "optB88-vdW": [11.5, 11.7, 11.9], "RPBE": [11.7, 11.9, 12.0], "range": [0.9, 0.7, 0.6], "range_without_RPBE": [0.7, 0.5, 0.5]}}}, "in_rev-vdW-DF2": {"apart": {"AlF2*": "Al to 2 Al and 2 Co; F to 1 Al", "AlF*": "Al to 2 Al and 2 Co", "F*": "F to 1 Al and 1 Co"}, "along_the_path": {"before": {"eV_against_the_top_on_the_structures_mesh": -0.66, "parting_Al1–F3_Å": 1.79, "bonded": "Al to 2 Al and 2 Co; F to 1 Al"}, "top": {"eV_against_the_top_on_the_structures_mesh": 0.0, "parting_Al1–F3_Å": 2.69, "bonded": "Al to 2 Al and 2 Co; F to 1 Al"}, "after": {"eV_against_the_top_on_the_structures_mesh": -0.04, "parting_Al1–F3_Å": 3.1, "bonded": "Al to 2 Al and 2 Co; F to 1 Al and 1 Co"}}, "at_the_top": {"bonds_to_the_slab_Å": {"Al1–Co(s)": [2.35, 2.4], "Al1–Al(s)": [2.7, 2.79], "F3–Al(s)": [1.78]}, "own_bonds_Å": {"Al1–F2": 1.66}, "bader_charge_e": -0.04, "bader_charges_e": {"Al1": 1.71, "F2": -0.87, "F3": -0.88}, "work_function_eV": {"clean": 5.0, "with_it": 5.66}, "d_band_centre_of_the_bonded_atoms_when_clean_eV": -0.72, "largest_move_of_a_slab_atom_Å": 0.12, "wavenumbers_cm-1": "136i 77 79 92 144 199 235 451 833", "structure_Å": "Al1 0.00 0.00 1.76; F2 -0.09 0.07 3.41; F3 2.36 -1.27 1.56; Al(s) -1.77 1.16 -0.07; Al(s) 1.58 -1.25 -0.04; Co(s) 0.72 1.11 -0.19; Co(s) -0.88 -1.17 -0.14"}}, "run_times": ["a search for a fragment's poses with the learned potential PET-MAD (67 atoms): 315 s on 16 vCPUs (AMD EPYC).", "a search for a step's saddles with the learned potential PET-MAD (67 atoms): 616 s on 16 vCPUs (AMD EPYC).", "rev-vdW-DF2 search for a saddle and its ends in our DFT code, with the learned potential PET-MAD choosing the steps (67 atoms): 634 s on 16 vCPUs (Intel Xeon).", "rev-vdW-DF2 relaxation of a slab in our DFT code (64 atoms): 17 s on 16 vCPUs (AMD EPYC).", "rev-vdW-DF2 single point on a slab in our DFT code, with a search for lower electronic states, 3 runs (64 to 67 atoms): 11 to 1,024 s each on 16 vCPUs (AMD EPYC, Intel Xeon).", "r²SCAN+rVV10 single point on a slab in our DFT code, with a search for lower electronic states, 2 runs (64 to 67 atoms): 62 to 69 s each on 16 vCPUs (AMD EPYC).", "optB88-vdW single point on a slab in our DFT code, with a search for lower electronic states, 2 runs (64 to 67 atoms): 23 to 25 s each on 16 vCPUs (AMD EPYC).", "RPBE single point on a slab in our DFT code, with a search for lower electronic states, 2 runs (64 to 67 atoms): 15 to 18 s each on 16 vCPUs (AMD EPYC).", "searches for saddles and their ends with a learned potential, and not DFT (67 atoms): 12 s on one shared H100.", "rev-vdW-DF2 force constants of an adsorbate by finite differences in our DFT code (67 atoms): 517 s on 16 vCPUs (Intel Xeon)."]}